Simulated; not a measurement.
{"formula": "NbRhPtCu", "space_group": "I-4m2", "property": "relaxed structure and formation energy", "method": {"name": "r²SCAN", "program": "dft", "known_error": "On alloys and other crystals with few anions or none in our tests, it missed measured formation enthalpies by 0.05 eV per atom and volumes by 1.5% on average. Its competing phases and elements may have used one too. Put on one zero, their energies agreed within 0.13 meV per atom in nine of ten, but about one magnetic run in fifty ended in another state."}, "notes": ["A learned potential took the relaxation's first steps, and DFT finished it. No distortion of lower symmetry was looked for, except any that an order of spins or orbitals brings, so the crystal may be unstable against one.", "The values with spin–orbit coupling rest on a further run, with no atom moved. All the others leave it out.", "The hull is built from a list of measured and predicted phases of these elements, in the same method. Most of those were relaxed by a learned potential and then loosely by DFT, which in a few left the potential's cell as it was.", "In our tests the cohesive energies of 22 transition metals missed by 0.4 eV per atom on average, and a compound carries its elements' errors in proportion.", "The states at the Fermi level are averaged over about 0.1 eV.", "The formation energy is relative to bcc Nb, fcc Rh, fcc Pt and fcc Cu.", "Our list of phases has no other structure of this formula, so none was compared."], "structure": {"cell": {"a": 3.934, "c": 7.481}, "sites": [["Nb", "2a", 0, 0, 0], ["Rh", "2c", 0, 0.5, 0.25], ["Pt", "2d", 0, 0.5, 0.75], ["Cu", "2b", 0, 0, 0.5]], "relaxed_in": "r²SCAN", "before_relaxation": {"source": "a calculated one from the Alexandria database", "space_group": "I-4m2", "cell": {"a": 3.971, "c": 7.562}, "sites": [["Nb", "2a", 0, 0, 0], ["Rh", "2c", 0, 0.5, 0.25], ["Pt", "2d", 0, 0.5, 0.75], ["Cu", "2b", 0, 0, 0.5]]}}, "values": {"formation_energy_eV_per_atom": -0.547, "energy_above_hull_meV_per_atom": 0, "cohesive_energy_eV_per_atom": 5.91, "band_gap_eV": 0.0, "states_at_fermi_level_per_eV_per_atom": 0.41, "unenhanced_sommerfeld_coefficient_mJ_per_K2_per_mol_of_atoms": 0.97, "density_g_per_cm3": 13.03, "volume_Å3_per_atom": 14.47, "magnetic_order": "none", "formation_energy_with_spin_orbit_eV_per_atom": -0.542, "band_gap_with_spin_orbit_eV": 0.0, "states_at_fermi_level_with_spin_orbit_per_eV_per_atom": 0.41, "dimensions_of_bonding": 3, "is_polar": false, "nearest_neighbours_Å": {"Nb–Pt": 2.71, "Nb–Rh": 2.71, "Rh–Cu": 2.71}, "neighbours": {"Nb": "4 Rh at 2.71 Å, 4 Pt at 2.71 Å and 4 Cu at 2.78 Å [cuboctahedron]", "Rh": "4 Nb at 2.71 Å, 4 Cu at 2.71 Å and 4 Pt at 2.78 Å [cuboctahedron]", "Pt": "4 Nb at 2.71 Å, 4 Cu at 2.71 Å and 4 Rh at 2.78 Å [cuboctahedron]", "Cu": "4 Rh at 2.71 Å, 4 Pt at 2.71 Å and 4 Nb at 2.78 Å [cuboctahedron]"}, "shortest_distances_of_other_pairs_Å": {"Nb–Nb": 3.93, "Rh–Rh": 3.93, "Pt–Pt": 3.93, "Cu–Cu": 3.93}, "lowest_mixture_of_other_formulas": [{"formula": "NbRh3", "space_group": "P6_3/mmc", "share_of_atoms": 0.333, "formation_energy_eV_per_atom": -0.582, "structure_is_from": "the Materials Project"}, {"formula": "NbPt2Cu", "space_group": "Pmmn", "share_of_atoms": 0.333, "formation_energy_eV_per_atom": -0.605, "structure_is_from": "OQMD"}, {"formula": "NbPt", "space_group": "P4/mmm", "share_of_atoms": 0.167, "formation_energy_eV_per_atom": -0.71, "structure_is_by_analogy": true}, {"formula": "Cu", "share_of_atoms": 0.167}], "energy_above_that_mixture_meV_per_atom": -33}, "notes_on_the_results": {"notes": ["The relaxed crystal is itself among the listed phases, one from Alexandria.", "No lower state came from starting with parallel or opposed spins."]}, "run_times": {"relaxation_and_ground_state": ["The learned potential PET-MAD, first guess at the structure, which DFT may not use (4 atoms): 12 s on 4 vCPUs (AMD EPYC).", "r²SCAN single point, 8 runs: from 5 s (4 atoms, 147 k-points, spin-polarised) to 38 s (8 atoms, 300 k-points, spin-polarised, light settings) on 4 vCPUs (AMD EPYC), summing to 1.8 min.", "r²SCAN relaxation (4 atoms, 800 k-points, 5 steps): 14 s on 4 vCPUs (AMD EPYC).", "r²SCAN relaxation (4 atoms, 3,456 k-points, 5 steps): 13 s on 16 vCPUs (AMD EPYC).", "r²SCAN single point with band energies (4 atoms, 800 k-points, bands at 301 k-points): 17 s on 4 vCPUs (AMD EPYC).", "r²SCAN single point with density of states (4 atoms, 15×15×15 k-mesh): 22 s on 4 vCPUs (AMD EPYC).", "r²SCAN+SOC single point with density of states (4 atoms, 15×15×15 k-mesh): 25 s on 16 vCPUs (AMD EPYC).", "Together these used 22 vCPU-minutes."]}}